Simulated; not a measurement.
{"formula": "TlHSeO3", "space_group": "P-1", "property": "electric field gradients and quadrupole couplings", "method": {"name": "r²SCAN", "program": "dft", "known_error": "In our tests on 74 crystals, 83 quadrupole couplings of various elements lay typically 10% from the measured ones, and within 25% four times in five, though small ones can be far off."}, "notes": ["The gradients are for atoms at rest. Vzz is the tensor's principal value of largest size. A coupling is the size of eQVzz/h, for the isotope's tabulated quadrupole moment Q (Stone, IAEA, INDC(NDS)-0833, 2021). A site's number counts its element's sites in the structure's order.", "Spin–orbit coupling is left out, which can move the gradients at and beside Tl. In our tests it moved some heavy elements' by next to nothing, and Bi's in Bi₂Se₃ by over half.", "We haven't compared a gradient at Tl with measurement, so the known error doesn't cover it.", "Our tests had no ²H. Where water or a CH₃, NH₃ or NH₄ group turns, a measured coupling is an average, and can be far smaller.", "The remaining notes are on the crystal's structure and ground state.", "The gap in r²SCAN is typically 20 to 30% too narrow, by our tests.", "With spin–orbit coupling a gap in r²SCAN is usually too narrow, so it needn't be nearer the real one than the gap without."], "caution": "Some of these results are doubtful; see the notes after them.", "structure": {"cell": {"a": 5.221, "b": 5.946, "c": 6.668, "alpha": 109.4, "beta": 107.46, "gamma": 89.96}, "sites": [["Tl", "2i", 0.1416, 0.3527, 0.274], ["H", "2i", 0.2459, 0.8999, 0.4615], ["Se", "2i", 0.4448, 0.1749, 0.826], ["O", "2i", 0.2444, 0.8625, 0.1986], ["O", "2i", 0.2577, 0.901, 0.6147], ["O", "2i", 0.3392, 0.3853, 0.716]], "relaxed_in": "r²SCAN", "starting_structure": "a calculated one from the Open Quantum Materials Database"}, "values": {"sites": {"Tl": {"Vzz_1e21_V_per_m2": -5.05, "asymmetry": 0.64}, "H": {"Vzz_1e21_V_per_m2": 2.73, "asymmetry": 0.14, "isotope": "2H", "quadrupole_coupling_size_MHz": 0.189, "highest_NQR_line_MHz": 0.148}, "Se": {"Vzz_1e21_V_per_m2": -38.1, "asymmetry": 0.45}, "O1": {"Vzz_1e21_V_per_m2": 13.6, "asymmetry": 0.09, "Vzz_axis": "towards a neighbouring Se", "isotope": "17O", "quadrupole_coupling_size_MHz": 8.39, "highest_NQR_line_MHz": 2.51}, "O2": {"Vzz_1e21_V_per_m2": -13.1, "asymmetry": 0.9, "Vzz_axis": "at 90° to the line to its nearest atom, an H", "isotope": "17O", "quadrupole_coupling_size_MHz": 8.14, "highest_NQR_line_MHz": 2.19}, "O3": {"Vzz_1e21_V_per_m2": 14.1, "asymmetry": 0.15, "Vzz_axis": "towards a neighbouring Se", "isotope": "17O", "quadrupole_coupling_size_MHz": 8.76, "highest_NQR_line_MHz": 2.61}}}, "ground_state": {"method": "r²SCAN", "program": "dft", "energy_above_hull_meV_per_atom": 0, "magnetic_order": "none"}, "notes_on_the_results": {"notes": ["By Löwdin's projections, O1's p orbital along the axis of Vzz holds 1.39 electrons, and the two across it 1.77 each on average; O2's p orbital along the axis of Vzz holds 1.88 electrons, and the two across it 1.53 each on average; O3's p orbital along the axis of Vzz holds 1.38 electrons, and the two across it 1.77 each on average. These counts move charge from anions to cations, so they compare only between sites with like neighbours, and to about 0.03 electron. In our tests such counts followed large changes of a gradient, but not always those of about 10%.", "Where the asymmetry is near 1, Vzz's sign and axis say little."]}, "run_times": {"this_property": ["r²SCAN single point with electric field gradients (12 atoms, 240 k-points): 4 s on 16 vCPUs (AMD EPYC).", "r²SCAN single point (12 atoms, 240 k-points): 10 s on 16 vCPUs (Intel Xeon).", "Together these used 3.7 vCPU-minutes."]}}